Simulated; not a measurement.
{"formula": "Sc3Zr3NiTe2", "space_group": "P-62m", "property": "orbital make-up of the electronic states", "method": {"name": "r²SCAN, with Löwdin's projections of the states", "program": "our DFT code", "known_error": "In our tests on 61 crystals, our DFT code and VASP agreed within 0.05 eV on a centre and 1 point on a share nine times in ten, but another choice of orbitals often changes a share by 10 to 60% of itself, and typically moves a centre by 0.1 eV, or by 0.3 for an early metal's d and 0.7 for a metal's p."}, "notes": ["Our DFT code projects the states on free atoms' orbitals, made orthogonal by Löwdin's method, and our own script averages over energy, so counts and shares are approximate.", "A shell's centre is the mean energy of the middle 80% of its filled states, over all its element's atoms, and its marks are the means around their 10% and 90% points. Its count includes its share of the bonds, so a formally empty shell has one too.", "Energies are from the Fermi level, and states are counted down to −12 eV, or −17 for Sc 3d, Zr 4d, Te 5s and Te 5p. A shell may have gaps between its marks, so its centre is a mean and needn't be a level. Weight in a distant band can pull a mark far out, and the centre too.", "Densities of states are of both spins, and are converged to about 5%, except beside narrow peaks and in dips. Those at the Fermi level are averaged over about 0.1 eV, so beside a steep edge they take in its tail.", "The rest of the states lies in shells that aren't named, such as most elements' outer s, or in no orbital, as between the atoms. Most metals' empty p shells aren't projected on, so their neighbours' counts and shares take in part of that weight.", "The d shell of Sc is wide enough to take in part of the neighbours' states, so its weight in the filled states and at the Fermi level can be too high.", "These states are calculated without spin–orbit coupling, which would split Te 5p."], "caution": "The crystal's structure or ground state is in some doubt; see the notes after the results.", "values": {"filled_shells": {"Sc 3d": {"electrons_per_atom": 1.9, "centre_eV": -1.38, "lower_mark_eV": -4.1, "upper_mark_eV": -0.1}, "Zr 4d": {"electrons_per_atom": 3.4, "centre_eV": -1.77, "lower_mark_eV": -5.6, "upper_mark_eV": -0.4}, "Ni 3d": {"electrons_per_atom": 8.8, "centre_eV": -2.18, "lower_mark_eV": -2.5, "upper_mark_eV": -1.2}, "Te 5s": {"electrons_per_atom": 1.6, "centre_eV": -13.02, "lower_mark_eV": -13.5, "upper_mark_eV": -11.4}, "Te 5p": {"electrons_per_atom": 4.3, "centre_eV": -4.96, "lower_mark_eV": -6.2, "upper_mark_eV": -2.9}}, "states_at_the_fermi_level_per_eV_per_atom": 0.71, "mean_states_per_eV_per_atom_in_ranges_from_the_fermi_level": {"−1.5 to 0 eV": 0.94, "−0.3 to 0 eV": 0.98, "0 to 0.3 eV": 0.54, "0 to 1.5 eV": 0.8}, "shares_at_the_fermi_level_percent": {"Sc 3d": 41, "Zr 4d": 36, "Ni 3d": 7, "Te 5p": 1, "the rest": 15}, "states_at_the_fermi_level_per_eV_per_atom_of_its_element": {"Sc 3d": 0.88, "Zr 4d": 0.76, "Ni 3d": 0.45, "Te 5s": 0.006, "Te 5p": 0.037}}, "structure": {"cell": {"a": 7.77, "c": 3.631}, "sites": [["Sc", "3f", 0.2384, 0, 0], ["Zr", "3g", 0.5966, 0, 0.5], ["Ni", "1b", 0, 0, 0.5], ["Te", "2c", "1/3", "2/3", 0]], "relaxed_in": "r²SCAN", "starting_structure": "a calculated one from the Open Quantum Materials Database"}, "ground_state": {"method": "r²SCAN", "program": "our DFT code", "energy_above_hull_meV_per_atom": 52, "magnetic_order": "antiferromagnetic", "kind_of_order_is_decided_in_this_method": false}, "notes_on_the_results": {"notes": ["Within 1.5 eV of the Fermi level the density of states, per eV and atom and averaged over about 0.1 eV, is highest (1.36) at −0.65 eV. It stays above half of that from −1.43 to −0.48 eV. Within 1.5 eV of the Fermi level it is lowest (0.46) at −0.35 eV.", "The remaining notes are on the crystal's structure and ground state.", "Another structure of this formula, one from OQMD in space group P-62m too but with its atoms arranged differently, lies 42 meV per atom below the crystal.", "The magnetic order is undecided, since the lowest states are too close to rank with confidence. Only some starts reach its moments, and DFT often gives such a metal moments that the real one lacks, so this one's may not be real."]}, "run_times": {"this_property": ["Our DFT code, r²SCAN single point with density of states (18 atoms, 6×6×6 k-mesh, 11×11×11 k-mesh for the density of states, spin-polarised): 3.0 min on 16 vCPUs (AMD EPYC)."]}}